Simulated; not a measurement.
{"formula": "YNiO3", "space_group": "Pnma", "property": "plasma frequency and Fermi velocity", "method": {"name": "r²SCAN+U (U = 2.4 eV on Ni)", "program": "The DFT code and BoltzTraP2 26.3.1", "known_error": "In our tests on 28 metals, its plasma frequencies missed the measured ones by 13% in the median and were mostly too high, most of all in the magnets Fe and FeSn, at 1.7 and 2.6 times the measured."}, "notes": ["These figures depend on the U, and this method can leave a real Mott insulator metallic.", "These are the figures of the magnetic order that is given, and can change much with that order.", "The remaining notes are on the crystal's structure and ground state.", "r²SCAN+U can choose the wrong magnetic order, or give one to a crystal that really has none."], "caution": "Some of these results are doubtful; see the notes after them.", "values": {"plasma_frequency_eV": null, "rms_fermi_velocity_1e5_m_per_s": null, "resistivity_times_mean_free_path_1e-16_ohm_m2": null, "spin_polarisation_of_current_percent": null}, "structure": {"cell": {"a": 5.541, "b": 7.398, "c": 5.18}, "sites": [["Y", "4c", 0.0748, 0.25, 0.4805], ["Ni", "4a", 0, 0, 0], ["O", "4c", 0.4717, 0.25, 0.6], ["O", "8d", 0.1946, 0.5501, 0.697]], "relaxed_in": "r²SCAN+U (U = 2.4 eV on Ni)", "starting_structure": "a calculated one from the Materials Project"}, "ground_state": {"method": "r²SCAN+U", "program": "dft", "energy_above_hull_meV_per_atom": 0, "magnetic_order": "ferromagnetic"}, "notes_on_the_results": {"notes": ["BoltzTraP2 interpolated the bands from 2925 irreducible k-points. The sums over the Fermi surface are at 300 K, without spin–orbit coupling. The plasma frequency is Drude's, unscreened. All electrons are taken to have one mean free path λ, which isn't calculated. Correlations that make electrons heavier are left out. The figures below failed a check, so they are only a guide, and aren't given as values.", "The plasma frequency is 2.11 eV along b, 2.06 along a and 1.84 along c, with a root mean square of 2.01. The root-mean-square velocity is 3.61 × 10⁵ m/s.", "The resistivity times λ is 40.6 × 10⁻¹⁶ Ω m² along b, 46.1 along a and 58.3 along c, with a harmonic mean of 47.3.", "The mean plasma frequency is 2.01 eV for the majority spin and 0.00 eV for the minority spin, which add in squares. In these sums the two spins have 0.13 and 0.00 states per eV and atom. With one relaxation time, the current's spin polarisation is 100%, in favour of the majority spin.", "These figures aren't quite converged: between the two densest k-meshes that were used, the lowest, the middle and the highest plasma frequency differ by 0.15, 0.12 and 0.07 eV, and their root mean square by 5%.", "These figures fail our check of the slopes at some points, where the interpolated ones are about 9% too shallow.", "The remaining notes are on the crystal's structure and ground state.", "The crystal comes out as a metal with its U, which suits insulators: a U favours moments, and an order of charges or orbitals that would open a gap can be missed."]}, "run_times": {"this_property": ["r²SCAN+U single point with band energies, 17 runs (20 atoms, 420 k-points, spin-polarised): from 57 s (bands at 175 k-points) to 3.0 min (bands at 418 k-points) on 16 vCPUs, summing to 29 min.", "BoltzTraP2, band interpolation and Boltzmann transport, 5 runs (20 atoms, 8 bands): from 4 s (72 irreducible k-points) to 53 s (2,925 irreducible k-points) on 4 vCPUs (Intel Xeon), summing to 73 s.", "Together these used 7.7 vCPU-hours."]}}